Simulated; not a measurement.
{"series": "Guests making the same hops into vacancies of amorphous Ni₅₀Zr₅₀, in which only the guest changes", "guest": "Ru", "host": "amorphous Ni₅₀Zr₅₀", "what": "One Ru atom on a site of Ni or Zr, hopping into a vacancy of that site's element beside it. A real glass needn't diffuse by vacancies, which can close up, above all when it's warm.", "method": "Plane-wave PAW DFT in our DFT code, in neutral cells at the host's own lattice, with a Gaussian smearing of 0.1 eV and no vibrational terms. r²SCAN relaxed the atoms to about 0.025 eV/Å, and ran climbing-image elastic bands to 0.06, at the one k-point (¼, ¼, ¼) and without the program's default test that a top has only one unstable direction. Its energies are single points with a search for lower electronic states, on a shifted 2×2×2 mesh, with a smooth cutoff centred on 510 eV, and are extrapolated to no smearing. PBEsol and RPBE have the same structures, scaled to the host's volume in that functional, with no relaxation or search of their own, so a very low barrier can come out negative. They start from r²SCAN's state, or for a foreign guest from V to Ni afresh, with a moment on it.", "search": "The learned potential PET-MAD-S 1.6 tried 96 random vacancies, each with up to three of its nearest like atoms. 54 stayed open at both ends of a hop with a barrier, and each took its easiest such hop. r²SCAN ran 12 of them for the host's own atom, and these are among those that it confirmed. So they aren't a fair sample of all its sites, and probably favour that atom over a guest. A guest starts from that atom's band. The potential also relaxed three bowed paths for it, and r²SCAN ran the lowest that went another way, if that was about as low. Other neighbours' hops, and the vacancy's way back round the guest, weren't tried.", "definitions": "The substitution energy is that of exchanging a host atom for the guest, with both elements as reservoirs. It and the binding count from any lower state to which the host relaxed once its atom was put back (host_settled_by_eV). A vacancy's formation energy is against its own element too. The binding is positive where the guest makes the vacancy cheaper to form. The barrier is the path's top over its start. The activation over the host's own atom is the guest's barrier, less that atom's on the same hop and less the binding. An element's reference is its crystal, relaxed in each functional: hexagonal close-packed Ru; face-centred cubic Ni (μB an atom: 0.7 in r²SCAN, 0.6 in PBEsol, 0.7 in RPBE); hexagonal close-packed Zr. A rate is (kT/h) exp(−barrier/kT), with that prefactor assumed, for a guest that is already at the start. It ignores the hop back, and so is no rate of diffusion. Neighbours lie within 0.45 Å of the sum of the two covalent radii. Charges and volumes are Bader's, and are null where the program warned of unstable basins at or beside the guest, and for Be, whose charges proved erratic. Moments are Hirshfeld's, and in a host that is otherwise no magnet a small one on the cell alone may be an artefact. atoms_near lists those within 3.6 Å of the guest, by their x, y and z from it in Å. band is at the one k-point, and gives each image's distance of the guest from its start in Å, and its energy in eV. Of the other bands, an unfinished one was usually stopped as too high, so its top is no saddle, and one to no well ends under 0.05 eV below its top. band's_warnings are the program's own codes. estimated_change_at_a_relaxed_volume_eV comes from the pressures and the bulk modulus, and isn't included in any value.", "lab_check": "This missed its check. In 14 cases in glasses of metals alone, changes between guests in the main method's mean activation over the host's own atom were set against those in measured activation energies of diffusion (Hahn et al., 1987; Dörner and Mehrer, 1991; Sharma et al., 1994; Faupel et al., 2003). They were off by a mean of 0.28 eV, or 99% of their measured size, and 3 of the 6 over 0.3 eV had the right sign. No barrier, binding, substitution energy or vacancy's energy was checked by itself.", "known_errors": "Sites differ, and one guest's barriers in one host scatter by a median 60% of their mean. A missed path leaves a barrier too high. Twice as many bowed paths from another seed moved 48 barriers by a mean of 0.000 eV (0.0% of their mean size). Going from the one k-point to the mesh moved 1309 barriers of voids and vacancies by a mean of 0.05 eV (5% of their mean size), and a 3×3×3 mesh then moved 16 voids' barriers by a mean of 0.02 eV (1% of their mean size). VASP's r²SCAN, on the same structures, differed from 23 barriers by a mean of 0.005 eV (0.5% of their mean size). The test of a top's order left 13 voids' barriers unchanged, 12 of them in metallic glasses. Three more, in trial cells of nitrides, gave no comparison, as the repeat found a lower start. No larger cell was tried.", "the_host": {"cells": "3 periodic cells with no surface, chosen from four or five for a low energy and no strong Bragg peak, though so small a cell can be partly ordered or demixed. Learned potentials quenched them from the melt (NEP89, under 1 GPa, at about 1, 20 and 30 K/ps). The learned PET-MAD-S 1.6 annealed each briefly and kept whichever of 380 or more local disturbances, swaps of unlike atoms among them, lowered it, and r²SCAN relaxed it to about zero stress. Such a glass can still settle further, and a deposited film can be more porous, less pure or crystalline.", "atoms_in_a_cell": {"Ni": 50, "Zr": 50}, "in_r²SCAN_without_spin": {"density_g_cm3": 7.52, "one_cell's_rough_bulk_modulus_GPa": 140, "states_at_the_Fermi_level_per_eV_and_atom": 0.84, "mean_Bader_charges_e": {"Ni": -1.28, "Zr": 1.28}}}, "over_the_hops": {"on_Ni_sites": {"substitution_energy_eV": {"count": 2, "mean": {"r²SCAN": -0.22, "PBEsol": -0.03, "RPBE": -0.12}, "r²SCAN's_range": [-0.29, -0.15], "r²SCAN's_standard_error": 0.07, "methods'_agreement_beyond_0.05_eV": {"on_each_member's_sign": {"agree": 1, "disagree": 0, "too_close_to_tell": 1}, "on_each_pair's_order": {"agree": 1, "disagree": 0}}}, "binding_to_the_vacancy_eV": {"count": 1, "mean": {"r²SCAN": -0.06, "PBEsol": -0.08, "RPBE": -0.07}, "methods'_agreement_beyond_0.05_eV": {"on_each_member's_sign": {"agree": 1, "disagree": 0}}}, "barrier_eV": {"count": 1, "mean": {"r²SCAN": 0.63, "PBEsol": 0.56, "RPBE": 0.58}, "methods'_agreement_beyond_0.05_eV": {"on_each_member's_sign": {"agree": 1, "disagree": 0}}}, "activation_over_the_host's_own_atom_eV": {"count": 1, "mean": {"r²SCAN": 0.09, "PBEsol": 0.05, "RPBE": 0.07}, "methods'_agreement_beyond_0.05_eV": {"on_each_member's_sign": {"agree": 1, "disagree": 0}}}}, "on_Zr_sites": {"substitution_energy_eV": {"count": 2, "mean": {"r²SCAN": 0.06, "PBEsol": 0.13, "RPBE": 0.09}, "r²SCAN's_range": [-0.37, 0.49], "r²SCAN's_standard_error": 0.43, "methods'_agreement_beyond_0.05_eV": {"on_each_member's_sign": {"agree": 2, "disagree": 0}, "on_each_pair's_order": {"agree": 1, "disagree": 0}}}, "binding_to_the_vacancy_eV": {"count": 1, "mean": {"r²SCAN": -0.18, "PBEsol": -0.2, "RPBE": -0.15}, "methods'_agreement_beyond_0.05_eV": {"on_each_member's_sign": {"agree": 1, "disagree": 0}}}, "barrier_eV": {"count": 1, "mean": {"r²SCAN": 0.9, "PBEsol": 0.91, "RPBE": 0.92}, "methods'_agreement_beyond_0.05_eV": {"on_each_member's_sign": {"agree": 1, "disagree": 0}}}, "activation_over_the_host's_own_atom_eV": {"count": 1, "mean": {"r²SCAN": 0.94, "PBEsol": 0.91, "RPBE": 0.9}, "methods'_agreement_beyond_0.05_eV": {"on_each_member's_sign": {"agree": 1, "disagree": 0}}}}}, "hops": [{"hop": 1, "cell": 1, "between_sites_of": "Ni", "no_barrier": "The guest hardly rests at its start, as its path rises by under 0.05 eV, on the band or in the single points.", "no_binding": "The pair falls from its start with hardly any barrier, so that is no resting place.", "substitution_energy_eV": {"r²SCAN": -0.15, "PBEsol": 0.01, "RPBE": -0.08}, "barrier_of_the_host's_own_atom_eV": {"r²SCAN": 0.18, "PBEsol": 0.24, "RPBE": 0.22}, "vacancy's_formation_energy_with_no_guest_eV": {"r²SCAN": 1.71, "PBEsol": 1.78, "RPBE": 1.68}, "in_r²SCAN": {"with_no_vacancy": {"distance_from_the_site_Å": 0.3, "neighbours": {"Ni": {"count": 2, "shortest_Å": 2.61, "mean_Å": 2.69}, "Zr": {"count": 8, "shortest_Å": 2.52, "mean_Å": 2.84}}, "charge_e": -1.86, "volume_Å³": 23.3, "moment_μB": 0.0}, "at_the_start": {"neighbours": {"Ni": {"count": 1, "shortest_Å": 2.77, "mean_Å": 2.77}, "Zr": {"count": 8, "shortest_Å": 2.59, "mean_Å": 2.88}}, "charge_e": -2.0, "volume_Å³": 26.7, "moment_μB": 0.0, "atoms_near": "Zr -1.71 -1.42 -1.33; Zr 0.98 2.40 0.29; Zr 2.53 -0.32 1.00; Ni -1.56 -1.85 1.35; Zr 0.95 -2.59 -0.34; Zr -1.02 0.32 2.58; Zr -0.70 1.49 -2.39; Zr 2.02 -0.13 -2.19"}}}, {"hop": 2, "cell": 1, "between_sites_of": "Zr", "no_barrier": "Beside this guest, a host atom (Zr) moved into the vacancy, so the guest doesn't make this hop.", "no_binding": "The vacancy didn't stay open beside this guest.", "substitution_energy_eV": {"r²SCAN": 0.49, "PBEsol": 0.53, "RPBE": 0.49}, "barrier_of_the_host's_own_atom_eV": {"r²SCAN": 0.15, "PBEsol": 0.15, "RPBE": 0.18}, "vacancy's_formation_energy_with_no_guest_eV": {"r²SCAN": 2.95, "PBEsol": 3.17, "RPBE": 2.8}, "in_r²SCAN": {"with_no_vacancy": {"distance_from_the_site_Å": 0.2, "neighbours": {"Ni": {"count": 5, "shortest_Å": 2.51, "mean_Å": 2.67}, "Zr": {"count": 8, "shortest_Å": 2.91, "mean_Å": 3.1}}, "charge_e": -0.96, "volume_Å³": 20.8, "moment_μB": 0.0}, "at_the_start": {"neighbours": {"Ni": {"count": 5, "shortest_Å": 2.48, "mean_Å": 2.71}, "Zr": {"count": 7, "shortest_Å": 2.71, "mean_Å": 3.02}}, "charge_e": -1.14, "volume_Å³": 21.3, "moment_μB": 0.0, "atoms_near": "Ni -2.31 0.25 -0.87; Ni 2.33 0.47 0.83; Ni 1.16 2.24 -0.89; Zr 0.43 -0.06 2.67; Zr -1.61 -2.02 0.86; Ni 0.96 -1.82 -1.92; Zr -0.45 0.24 -2.84; Zr 1.95 -2.12 0.49; Ni -1.43 -1.97 -1.81; Zr -1.50 2.70 -0.48; Ni -1.42 2.07 2.09; Zr 2.72 0.24 -1.86; Zr 1.11 2.82 1.62"}}}, {"hop": 3, "cell": 2, "between_sites_of": "Zr", "barrier_eV": {"r²SCAN": 0.9, "PBEsol": 0.91, "RPBE": 0.92}, "end_over_start_eV": {"r²SCAN": 0.34, "PBEsol": 0.44, "RPBE": 0.43}, "substitution_energy_eV": {"r²SCAN": -0.37, "PBEsol": -0.26, "RPBE": -0.3}, "binding_to_the_vacancy_eV": {"r²SCAN": -0.18, "PBEsol": -0.2, "RPBE": -0.15}, "activation_over_the_host's_own_atom_eV": {"r²SCAN": 0.94, "PBEsol": 0.91, "RPBE": 0.9}, "barrier_of_the_host's_own_atom_eV": {"r²SCAN": 0.14, "PBEsol": 0.2, "RPBE": 0.16}, "vacancy's_formation_energy_with_no_guest_eV": {"r²SCAN": 1.67, "PBEsol": 1.68, "RPBE": 1.5}, "log10_of_the_hop's_rate_per_s": {"100 °C": {"r²SCAN": 0.7, "PBEsol": 0.6, "RPBE": 0.5, "spread": 0.2}, "400 °C": {"r²SCAN": 6.4, "PBEsol": 6.3, "RPBE": 6.3, "spread": 0.1}}, "in_r²SCAN": {"with_no_vacancy": {"distance_from_the_site_Å": 0.1, "neighbours": {"Ni": {"count": 6, "shortest_Å": 2.54, "mean_Å": 2.69}, "Zr": {"count": 6, "shortest_Å": 2.64, "mean_Å": 2.95}}, "charge_e": -1.05, "volume_Å³": 20.0, "moment_μB": 0.0}, "at_the_start": {"neighbours": {"Ni": {"count": 6, "shortest_Å": 2.52, "mean_Å": 2.69}, "Zr": {"count": 5, "shortest_Å": 2.66, "mean_Å": 2.89}}, "charge_e": -1.05, "volume_Å³": 20.6, "moment_μB": 0.0, "atoms_near": "Ni 0.47 -1.74 1.76; Ni 2.38 0.73 -0.53; Ni 0.50 2.09 -1.40; Zr 0.44 2.23 1.38; Zr 0.78 -2.25 -1.21; Zr -1.83 -0.11 -1.97; Ni 0.85 -0.04 -2.66; Ni 1.91 0.34 2.04; Ni -1.67 -2.37 -0.25; Zr -2.82 -0.57 1.17; Zr -2.36 2.36 0.00; Ni -1.97 1.50 2.50"}, "at_the_top": {"neighbours": {"Ni": {"count": 5, "shortest_Å": 2.41, "mean_Å": 2.65}, "Zr": {"count": 5, "shortest_Å": 2.62, "mean_Å": 2.94}}, "charge_e": -1.01, "volume_Å³": 21.1, "moment_μB": 0.0, "atoms_near": "Ni 1.44 -1.75 -0.80; Ni -1.50 1.84 0.45; Zr -2.40 -0.42 -0.95; Zr 1.09 2.24 -0.84; Ni 0.16 -2.12 1.70; Ni 2.76 0.46 -0.28; Ni -1.96 -0.06 2.10; Zr 0.20 1.59 2.45; Zr 2.33 -0.85 1.97; Zr -0.39 0.18 -3.31; Ni -0.95 -2.22 -2.38"}, "moving_most_across_the_top": "the guest", "at_the_end": {"neighbours": {"Ni": {"count": 4, "shortest_Å": 2.47, "mean_Å": 2.51}, "Zr": {"count": 6, "shortest_Å": 2.62, "mean_Å": 2.95}}, "charge_e": -1.14, "volume_Å³": 21.2, "moment_μB": 0.0}, "jump_Å": 3.21, "neighbours_left_behind": 8, "other_atoms_that_moved_over_1_Å": [], "band": [[0.0, 0.0], [0.3, 0.17], [0.8, 0.53], [1.1, 0.69], [1.5, 0.73], [1.7, 0.82], [2.3, 0.93], [2.6, 0.87], [2.9, 0.59], [3.1, 0.43], [3.2, 0.4]], "other_bands'_tops_eV": ["0.93"], "moved_with_spin": false, "rise_in_the_cell's_pressure_from_start_to_top_GPa": 0.1, "estimated_change_at_a_relaxed_volume_eV": {"barrier": 0.02}}}, {"hop": 4, "cell": 3, "between_sites_of": "Ni", "barrier_eV": {"r²SCAN": 0.63, "PBEsol": 0.56, "RPBE": 0.58}, "end_over_start_eV": {"r²SCAN": 0.29, "PBEsol": 0.28, "RPBE": 0.27}, "substitution_energy_eV": {"r²SCAN": -0.29, "PBEsol": -0.07, "RPBE": -0.17}, "binding_to_the_vacancy_eV": {"r²SCAN": -0.06, "PBEsol": -0.08, "RPBE": -0.07}, "activation_over_the_host's_own_atom_eV": {"r²SCAN": 0.09, "PBEsol": 0.05, "RPBE": 0.07}, "barrier_of_the_host's_own_atom_eV": {"r²SCAN": 0.6, "PBEsol": 0.59, "RPBE": 0.57}, "vacancy's_formation_energy_with_no_guest_eV": {"r²SCAN": 1.24, "PBEsol": 1.26, "RPBE": 1.25}, "log10_of_the_hop's_rate_per_s": {"100 °C": {"r²SCAN": 4.3, "PBEsol": 5.3, "RPBE": 5.1, "spread": 1.0}, "400 °C": {"r²SCAN": 8.4, "PBEsol": 9.0, "RPBE": 8.8, "spread": 0.6}}, "in_r²SCAN": {"with_no_vacancy": {"distance_from_the_site_Å": 0.1, "neighbours": {"Ni": {"count": 2, "shortest_Å": 2.81, "mean_Å": 2.9}, "Zr": {"count": 8, "shortest_Å": 2.62, "mean_Å": 2.79}}, "charge_e": -2.04, "volume_Å³": 24.0, "moment_μB": 0.0}, "at_the_start": {"neighbours": {"Ni": {"count": 1, "shortest_Å": 2.82, "mean_Å": 2.82}, "Zr": {"count": 8, "shortest_Å": 2.6, "mean_Å": 2.79}}, "charge_e": -2.22, "volume_Å³": 26.1, "moment_μB": 0.0, "atoms_near": "Zr -1.76 1.31 1.40; Zr -2.32 -0.81 -0.96; Zr 0.69 -2.32 -1.10; Zr 1.96 1.16 -1.40; Zr 1.89 0.69 1.78; Zr -0.92 -1.94 1.63; Ni 0.38 2.65 0.87; Zr -0.99 2.28 -1.70; Zr -0.06 -0.22 -3.34"}, "at_the_top": {"neighbours": {"Zr": {"count": 8, "shortest_Å": 2.52, "mean_Å": 2.86}}, "charge_e": -2.1, "volume_Å³": 26.8, "moment_μB": 0.0, "atoms_near": "Zr -0.79 -1.03 -2.16; Zr 0.70 2.25 1.02; Zr -2.39 -0.83 0.67; Zr 0.48 -0.90 2.42; Zr 2.44 -0.11 -1.31; Zr 0.32 2.19 -2.09; Zr -0.45 -3.17 0.34; Ni 2.80 0.59 1.85; Zr -2.65 2.31 0.23"}, "moving_most_across_the_top": "the guest", "at_the_end": {"neighbours": {"Ni": {"count": 2, "shortest_Å": 3.03, "mean_Å": 3.04}, "Zr": {"count": 8, "shortest_Å": 2.58, "mean_Å": 2.83}}, "charge_e": -2.0, "volume_Å³": 25.0, "moment_μB": 0.0}, "jump_Å": 2.96, "neighbours_left_behind": 5, "other_atoms_that_moved_over_1_Å": [], "band": [[0.0, 0.0], [0.2, 0.02], [0.4, 0.1], [0.8, 0.23], [1.3, 0.37], [1.7, 0.5], [2.1, 0.58], [2.4, 0.5], [2.8, 0.33], [3.0, 0.28]], "moved_with_spin": false, "rise_in_the_cell's_pressure_from_start_to_top_GPa": -0.05, "estimated_change_at_a_relaxed_volume_eV": {"barrier": 0.0}}}], "run_times": ["r²SCAN relaxations and elastic bands in our DFT code, for a hop into a vacancy, 7 runs (99 atoms): 34 to 201 s each on one H200.", "searches for lower electronic states, and single points in r²SCAN, PBEsol and RPBE, in our DFT code, 15 runs (99 to 100 atoms): 38 to 144 s each on one H200.", "a search for paths on the learned potential PET-MAD-S 1.6, 4 runs (99 atoms): 309 to 1,048 s each on 4 vCPUs (AMD EPYC, Intel Xeon).", "r²SCAN relaxations in our DFT code, of a guest on the host's site, 4 runs (100 atoms): 184 to 486 s each on 8 vCPUs (AMD EPYC, Intel Xeon).", "r²SCAN relaxations and elastic bands in our DFT code, for a hop into a vacancy (99 atoms): 28 s on one H100.", "r²SCAN relaxation of an element's crystal in our DFT code, 3 runs (1 to 2 atoms): 7 to 12 s each on 8 vCPUs (AMD EPYC).", "PBEsol relaxation of an element's crystal in our DFT code, 3 runs (1 to 2 atoms): 7 to 9 s each on 8 vCPUs (AMD EPYC).", "RPBE relaxation of an element's crystal in our DFT code, 3 runs (1 to 2 atoms): 8 to 9 s each on 8 vCPUs (AMD EPYC)."]}